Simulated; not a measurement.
{"formula": "CaNiH3BP2O10", "space_group": "C2/c", "property": "surface energy and band edges", "of": {"face": "(0 0 1)", "terminations": ["Ni (out of NiH), with O at 0.24 Å beneath it as cut", "H (out of NiH), with O at 0.24 Å beneath it as cut"]}, "method": {"name": "r²SCAN+U (U = 2.4 eV on Ni) on a slab", "program": "dft"}, "notes": ["The cut shares one plane's atoms unevenly between the two sides, and a face that ends in a whole plane can have very different values.", "The cut breaks 7.0 Ni–O (2.03 to 2.08 Å), 4.7 Ca–O (2.41 Å) and 2.3 H–O (1.20 Å) bonds per nm², for the two new faces together.", "The slab's two sides differ, so its energy and stress are their means, and any pair of numbers is in the order of the terminations.", "With a U, the d or f electrons at a face may have several states, and no other was sought.", "The slab is bare and stoichiometric. A learned potential (PET-OMat) chose its cut.", "The remaining notes are on the crystal's structure and ground state.", "In our tests on oxides of divalent Mn or Ni, the gap in r²SCAN with a U was mostly too narrow, by up to 1.8 eV.", "r²SCAN+U can choose the wrong magnetic order, or give one to a crystal that really has none."], "caution": "Some of these results are doubtful; see the notes after them.", "structure": {"cell": {"a": 10.275, "b": 8.308, "c": 9.156, "beta": 116.02}, "sites": [["Ca", "4e", 0, 0.1262, 0.25], ["Ni", "4c", 0.25, 0.25, 0], ["H", "4d", 0.25, 0.25, 0.5], ["H", "8f", 0.0149, 0.3253, 0.5828], ["B", "4e", 0, 0.5254, 0.25], ["P", "8f", 0.2168, 0.0664, 0.673], ["O", "8f", 0.0589, 0.3831, 0.8998], ["O", "8f", 0.1153, 0.4124, 0.2558], ["O", "8f", 0.1573, 0.1902, 0.5291], ["O", "8f", 0.1625, 0.1039, 0.7985], ["O", "8f", 0.1645, 0.1032, 0.1134]], "relaxed_in": "r²SCAN+U (U = 2.4 eV on Ni)", "starting_structure": "a measured one from the Crystallography Open Database", "slab": {"atoms": 108, "thickness_A": 24.7, "surface_cell": {"a": 6.61, "b": 6.61, "gamma": 102.1}}}, "values": {"mean_surface_energy_J_per_m2": null, "ionisation_energy_eV": null, "electron_affinity_eV": null}, "ground_state": {"method": "r²SCAN+U", "program": "dft", "energy_above_hull_meV_per_atom": 0, "magnetic_order": "antiferromagnetic"}, "notes_on_the_results": {"notes": ["As cut, the slab has an electric field inside, from a polar cut or from charge that passes between its sides, and it wasn't relaxed. Another termination of this face needn't have one. Such a field tilts a slab's levels, and makes its energy depend on its thickness. So its figures are unreliable, and none is given as a value."], "on_the_method": {"known_error": "None applies, since it gives no value."}}, "run_times": {"this_property": ["The learned potential PET-OMat, first guess at the structure, which DFT may not use (36 atoms): 8 s on 4 vCPUs (Intel Xeon).", "The learned potential PET-OMat, screening and relaxations of candidate slabs, 8 runs: from 11 s (at most 96 atoms) to 17 min (at most 200 atoms, 10 faces) on 16 vCPUs, summing to 39 min.", "r²SCAN+U single point, 23 runs (spin-polarised): from 11 s (36 atoms, 36 k-points) to 24 min (108 atoms, 81 k-points, cell with vacuum) on 16 vCPUs (Intel Xeon), summing to 1.9 h.", "r²SCAN+U single point, 2 runs (180 atoms, 45 k-points, spin-polarised, cell with vacuum): 19 to 31 min each on 32 vCPUs (Intel Xeon).", "r²SCAN+U relaxation in a fixed cell, 7 runs (spin-polarised, cell with vacuum): from 2.2 min (108 atoms, 4 k-points, 7 steps) to 24 min (180 atoms, 18 k-points, 5 steps) on 16 vCPUs (Intel Xeon), summing to 59 min.", "r²SCAN+U single point with band energies, 4 runs (spin-polarised): from 19 s (36 atoms, 16 k-points, bands at 1 k-point) to 11 min (180 atoms, 6 k-points, bands at 17 k-points, cell with vacuum) on 16 vCPUs (Intel Xeon), summing to 16 min.", "r²SCAN+U single point with band energies (180 atoms, 45 k-points, bands at 17 k-points, spin-polarised, cell with vacuum): 27 min on 32 vCPUs (Intel Xeon).", "HSE06 single point with band energies (36 atoms, 16 k-points, bands at 3 k-points, spin-polarised): 2.4 min on 16 vCPUs (Intel Xeon).", "HSE06 single point, 3 runs (spin-polarised, cell with vacuum): from 2.7 min (72 atoms, 4 k-points) to 19 min (108 atoms, 8 k-points) on 16 vCPUs (Intel Xeon), summing to 35 min.", "Together these used 112 vCPU-hours.", "These runs were for 5 cuts of its faces together."]}}